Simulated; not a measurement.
{"formula": "SrAu2SnSe4", "space_group": "I222", "property": "point defect", "of": {"defect": "interstitial H"}, "method": {"name": "HSE06 supercell at one k-point, with the atoms held where r²SCAN+rVV10 left them after a search in PBEsol, and corrected for its size", "program": "VASP 6.6.1, with our DFT code for the band gap and the permittivities, and pydefect 0.10.1 for the correction", "known_error": "Hydrogen's levels were 0.09 eV from measured ones on average in eight semiconductors."}, "notes": ["Charges from +1 to −1 were calculated, in a supercell of 48 atoms whose images lie 11.4 Å apart. There, at one mean-value k-point, away from Γ, VASP relaxed eleven defect structures with PBEsol, and then, with r²SCAN+rVV10, the best at each charge that the defect held. A relaxation stops, often at its first step in the second functional, once it is predicted to gain under 4 meV more in the first or 8 meV in the second, and that gain is counted. One that runs out of steps may have up to 50 meV left. The size correction (after Kumagai and Oba) uses a static permittivity of 9 to 20 by axis.", "Only its likeliest places were calculated, so a lower one may have been missed. Only the nearest neighbours are listed, so longer bonds may be left out."], "caution": "Some of these results are doubtful; see the notes after them.", "values": {"host_band_gap_eV": 1.31, "stable_charges": [1, -1], "transition_levels": [{"charges": "+1/-1", "above_valence_band_eV": 0.43, "below_conduction_band_eV": 0.88}]}, "structure": {"cell": {"a": 6.806, "b": 7.849, "c": 8.288}, "sites": [["Sr", "2a", 0, 0, 0], ["Au", "4h", 0.5, 0.3105, 0], ["Sn", "2d", 0, 0.5, 0], ["Se", "8k", 0.2136, 0.3077, 0.1776]], "relaxed_in": "r²SCAN+rVV10", "starting_structure": "a calculated one, made by putting other elements into a structure from the Materials Project or the Crystallography Open Database and relaxing it with the learned potential PET-OMat"}, "ground_state": {"method": "r²SCAN+rVV10", "program": "our DFT code", "energy_above_hull_meV_per_atom": 54, "magnetic_order": "none"}, "notes_on_the_results": {"notes": ["VASP then ran HSE06 on three of the defect's structures and on the perfect cell, with the atoms held. Those are the states that were stable in r²SCAN or might become so, and the hybrid hasn't tested any other charge. The valence-band top is the perfect cell's highest level, moved by r²SCAN's step from its k-point to the true top, and the gap of 1.3 eV is HSE06's by our DFT code. These values leave out spin–orbit coupling, which narrows the ground state's gap by 0.03 eV.", "As the Fermi level rises through the gap, the defect's charge goes from +1 to −1. (+1/−1) lies 0.43 eV above the valence-band top and 0.88 eV below the conduction-band bottom. It takes more than one electron at once (negative U), and there the charge 0 lies 0.38 eV higher.", "Counting from the valence-band top, the study from r²SCAN+rVV10's energies, in the same gap, has (+1/−1) at 0.36 eV.", "At a charge of +1, it has 1 Se at 1.72 Å and 1 Au at 1.77 Å, and one Sr atom has moved 0.8 Å away from it. At a charge of −1, it has 1 Au at 1.60 Å, and one Au atom has moved 1.4 Å towards it.", "At a charge of −1 at least one starting structure didn't settle, or rearranged the whole cell, and is left out.", "The remaining notes are on the crystal's structure and ground state.", "At its size, the gap in r²SCAN+rVV10 is typically 20 to 40% too narrow, by our tests, and can be under half the real one."]}, "run_times": {"this_property": ["Our DFT code, r²SCAN single point, 2 runs (8 atoms): 11 s (45 k-points) and 18 s (192 k-points) on 4 vCPUs (AMD EPYC).", "Our DFT code, r²SCAN single point with band energies, 2 runs (8 atoms, 108 k-points): 18 s (bands at 8 k-points) and 38 s (bands at 95 k-points) on 4 vCPUs (AMD EPYC).", "Our DFT code, HSE06 single point with band energies (8 atoms, 4×4×4 k-mesh, bands at 1 k-point): 74 s on 16 vCPUs (Intel Xeon).", "Our DFT code, r²SCAN single point with band energies (8 atoms, 108 k-points, bands at 4 k-points): 7 s on 4 vCPUs (AMD EPYC).", "Our DFT code, r²SCAN DFPT Γ-point phonons, permittivity and Born charges with their ground state (8 atoms, 108 k-points, further k-points of its own for the field's response): 93 s on 16 vCPUs (Intel Xeon).", "Our DFT code, r²SCAN DFPT Γ-point phonons with their ground state (8 atoms, 384 k-points): 3.1 min on 16 vCPUs (Intel Xeon).", "pydefect, finite-size charge corrections, 13 runs: 2 s each on 4 vCPUs (AMD EPYC), summing to 26 s.", "Its runs, timed or not, include those on the perfect crystal, and the semilocal search for the defect's structures."]}}